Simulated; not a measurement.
{"formula": "Mg8CuAg2", "space_group": "C2/m", "property": "orbital make-up of the electronic states", "method": {"name": "r²SCAN, with Löwdin's projections of the states", "program": "our DFT code", "known_error": "In our tests on 61 crystals, our DFT code and VASP agreed within 0.05 eV on a centre and 1 point on a share nine times in ten, but another choice of orbitals often changes a share by 10 to 60% of itself, and typically moves a centre by 0.1 eV, or by 0.3 for an early metal's d and 0.7 for a metal's p."}, "notes": ["Our DFT code projects the states on free atoms' orbitals, made orthogonal by Löwdin's method, and our own script averages over energy, so counts and shares are approximate.", "A shell's centre is the mean energy of the middle 80% of its filled states, over all its element's atoms, and its marks are the means around their 10% and 90% points. Its count includes its share of the bonds, so a formally empty shell has one too.", "Energies are from the Fermi level, and states are counted down to −12 eV. A shell may have gaps between its marks, so its centre is a mean and needn't be a level. Weight in a distant band can pull a mark far out, and the centre too.", "Densities of states are of both spins, and are converged to about 5%, except beside narrow peaks and in dips. Those at the Fermi level are averaged over about 0.1 eV, so beside a steep edge they take in its tail."], "caution": "Some of these results are doubtful; see the notes after them.", "structure": {"cell": {"a": 15.273, "b": 4.687, "c": 6.576, "beta": 113.33}, "sites": [["Mg", "4i", 0.107, 0, 0.4273], ["Mg", "4i", 0.1593, 0, 0.9251], ["Mg", "4i", 0.3145, 0, 0.752], ["Mg", "4i", 0.482, 0, 0.2275], ["Cu", "2a", 0, 0, 0], ["Ag", "4i", 0.3189, 0, 0.3262]], "relaxed_in": "r²SCAN", "starting_structure": "a calculated one from the Alexandria database"}, "values": {"filled_shells": {"Cu 3d": {"electrons_per_atom": 9.9, "centre_eV": -3.21, "lower_mark_eV": -3.5, "upper_mark_eV": -2.8}, "Ag 4d": {"electrons_per_atom": 9.9, "centre_eV": -5.48, "lower_mark_eV": -5.8, "upper_mark_eV": -5.1}}, "states_at_the_fermi_level_per_eV_per_atom": 0.3, "mean_states_per_eV_per_atom_in_ranges_from_the_fermi_level": {"−1.5 to 0 eV": 0.35, "−0.3 to 0 eV": 0.31, "0 to 0.3 eV": 0.29, "0 to 1.5 eV": 0.3}, "shares_at_the_fermi_level_percent": {"Cu 3d": 1, "Ag 4d": 1, "the rest": 98}, "states_at_the_fermi_level_per_eV_per_atom_of_its_element": {"Cu 3d": 0.042, "Ag 4d": 0.02}}, "ground_state": {"method": "r²SCAN", "program": "our DFT code", "energy_above_hull_meV_per_atom": 42, "magnetic_order": "none"}, "notes_on_the_results": {"notes": ["Within 1.5 eV of the Fermi level the density of states, per eV and atom and averaged over about 0.1 eV, is highest (0.38) at −0.70 eV. Within 1.5 eV of the Fermi level it is lowest (0.29) at +0.35 eV.", "The rest of the states lies in shells that aren't named, such as most elements' outer s, or in no orbital, as between the atoms. At the Fermi level it is so large that the named shells are a poor description. Most metals' empty p shells aren't projected on, so their neighbours' counts and shares take in part of that weight."]}, "run_times": {"this_property": ["Our DFT code, r²SCAN single point with density of states (11 atoms, 384 k-points, 2,475-point k-mesh for the density of states): 64 s on 16 vCPUs (AMD EPYC)."]}}